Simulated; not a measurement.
{"formula": "C6H10O2S", "space_group": "Pnma", "property": "spin–orbit splittings at the band edges", "method": {"name": "r²SCAN with spin–orbit coupling", "program": "dft", "known_error": "In our tests on 11 semiconductors with no atom heavier than tellurium, r²SCAN's split-off energies were typically 5% under the measured ones (in Carrier and Wei, arXiv:cond-mat/0403409), while its gaps are usually too narrow, and its spin splittings have had only one test against measurement (Sakano et al., arXiv:1205.3005)."}, "notes": ["The bands, and so the gap, were made self-consistent with spin–orbit coupling, with no atom moved.", "The crystal has an inversion, which with time reversal keeps every level twofold, so no band's spins are split.", "Coordinates of k are in the reciprocal axes of the conventional cell.", "The remaining notes are on the crystal's structure and ground state.", "In a crystal of molecules, the gap in r²SCAN+rVV10 was typically 35 to 45% narrower than by G₀W₀ in our tests."], "values": {"r²SCAN_gap_without_the_coupling_eV": 4.85, "r²SCAN_gap_with_the_coupling_eV": 4.85, "valence_top_at": "near k = (0, 0, 0.33)", "conduction_bottom_at": "Γ", "valence_spin_splitting_meV": 0, "valence_spin_splitting_coefficient_α_eV_Å": 0, "conduction_spin_splitting_meV": 0, "conduction_spin_splitting_coefficient_α_eV_Å": 0}, "structure": {"cell": {"a": 12.214, "b": 7.423, "c": 7.373}, "sites": [["C", "4c", 0.0641, 0.25, 0.0954], ["C", "4c", 0.0984, 0.25, 0.2935], ["C", "4c", 0.3576, 0.25, 0.9142], ["C", "4c", 0.4035, 0.25, 0.6157], ["C", "4c", 0.4396, 0.25, 0.4246], ["C", "4c", 0.4511, 0.25, 0.7798], ["H", "4c", 0.0376, 0.25, 0.6877], ["H", "4c", 0.1873, 0.25, 0.3072], ["H", "8d", 0.0668, 0.1311, 0.3637], ["H", "8d", 0.0982, 0.1319, 0.0267], ["H", "8d", 0.0957, 0.6325, 0.8555], ["H", "8d", 0.1528, 0.6286, 0.496], ["O", "8d", 0.2102, 0.0839, 0.6897], ["S", "4c", 0.2709, 0.25, 0.7148]], "relaxed_in": "r²SCAN+rVV10", "starting_structure": "a measured one from the Crystallography Open Database"}, "ground_state": {"method": "r²SCAN+rVV10", "program": "dft", "energy_above_hull_meV_per_atom": 211, "magnetic_order": "none"}, "notes_on_the_results": {"notes": ["Without the coupling, neither edge is a threefold level that lies clear of the other bands, so no split-off energy is given.", "The remaining notes are on the crystal's structure and ground state.", "Its volume ends 9% smaller than in the measured structure from which it began. The calculation leaves out thermal and zero-point expansion."]}, "run_times": {"this_property": ["r²SCAN single point, 2 runs (76 atoms): 7 s (18 k-points) and 10 s (75 k-points) on 16 vCPUs (AMD EPYC).", "r²SCAN single point with band energies, 2 runs (76 atoms, 18 k-points): 8 s (bands at 12 k-points) and 44 s (bands at 54 k-points) on 16 vCPUs.", "r²SCAN+SOC single point with band energies (76 atoms, 18 k-points, with a search for the band edges over many further k-points): 21 s on 16 vCPUs (AMD EPYC).", "Together these used 24 vCPU-minutes."]}}